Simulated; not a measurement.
{"formula": "Ga3AlP4", "space_group": "P-43m", "property": "point defect", "of": {"defect": "Si on Al's site"}, "method": {"name": "HSE06 supercell at one k-point, with the atoms relaxed from where r²SCAN left them after a search in PBEsol, and corrected for its size, with r²SCAN's changes of energy in a larger supercell of 96 atoms", "program": "VASP 6.6.1, with our DFT code for the band gap and the permittivities, and pydefect 0.10.1 for the correction", "known_error": "Twenty donors' levels were 0.13 eV from measured ones on average, but the eight deeper than 0.1 eV were 0.3 off and the worst 1.2; those tests had no larger supercell and no relaxation in the hybrid."}, "notes": ["Charges from +1 to −1 were calculated, in a supercell of 48 atoms whose images lie 9.5 Å apart. There, at one mean-value k-point, away from Γ, VASP relaxed seven defect structures with PBEsol, and then, with r²SCAN, the best at each charge that the defect held. A relaxation stops, often at its first step in the second functional, once it is predicted to gain under 4 meV more in the first or 8 meV in the second, and that gain is counted. One that runs out of steps may have up to 50 meV left. The size correction (after Kumagai and Oba) uses a static permittivity of 10.9.", "A DX centre isn't ruled out, since the search has missed that deep state of charge −1 in other such donors. Only the nearest neighbours are listed, so longer bonds may be left out.", "A shallow level's depth isn't the hybrid's own, since the model takes its mass and permittivity from the study in r²SCAN.", "The remaining notes are on the crystal's structure and ground state.", "The gap in r²SCAN is typically 20 to 30% too narrow, by our tests."], "caution": "Some of these results are doubtful; see the notes after them.", "structure": {"cell": {"a": 5.46}, "sites": [["Ga", "3c", 0, 0.5, 0.5], ["Al", "1a", 0, 0, 0], ["P", "4e", 0.25, 0.25, 0.25]], "relaxed_in": "r²SCAN", "starting_structure": "an ordered model of a disordered alloy, made by putting other elements into a structure from the Materials Project or the Crystallography Open Database and relaxing it with the learned potential PET-OMat"}, "values": {"host_band_gap_eV": 2.29, "stable_charges": [1, 0], "transition_levels": [{"charges": "+1/0", "above_valence_band_eV": 2.25, "below_conduction_band_eV": 0.04, "kind": "shallow donor"}]}, "ground_state": {"method": "r²SCAN", "program": "our DFT code", "energy_above_hull_meV_per_atom": 3, "magnetic_order": "none"}, "notes_on_the_results": {"notes": ["VASP then relaxed the perfect cell and two of the defect's structures in HSE06, on the same lattice. The perfect cell's atoms hardly moved. The valence-band top is the perfect cell's highest level, moved by r²SCAN's step from its k-point to the true top, and the gap of 2.3 eV is HSE06's by our DFT code.", "With r²SCAN, VASP also relaxed the states that are stable or nearly so in a larger supercell, of 96 atoms whose images lie 13.4 Å apart, and corrected them likewise. That changed their energies by +0.02 eV at +1. HSE06 wasn't run in that cell, and its energies at those charges are given the same changes.", "As the Fermi level rises through the gap, the defect's charge goes from +1 to 0. (+1/0) is shallow: no deeper state of its electron was found, and a hydrogen-like model with a calculated band mass of 0.34 free-electron masses binds it by roughly 0.039 eV. No negative state was found to be stable in the gap.", "Counting from the valence-band top, the study from r²SCAN's energies, in the same gap, has (+1/0) shallow, about 0.039 eV from the conduction-band bottom by a hydrogen-like model.", "At a charge of +1, it has 4 P at 2.29 Å, where Al had 4 P at 2.36 Å.", "In HSE06 some of the charge is in a band at a charge of 0, so that state is left out.", "The defect's own relaxation in HSE06 gained 0.00 eV at +1.", "These further numbers aren't settled. A state at a charge of 0 isn't counted, since some of the charge is in a band. If it is counted, then by HSE06's own states, at +1 and 0, (+1/0) lies 0.13 eV below the conduction-band bottom. The energy of so spread an electron depends on the cell. At its one k-point, the perfect crystal's lowest empty level lies 0.29 eV above the conduction-band bottom, and the electron gains up to 0.13 eV by exchange with itself."]}, "run_times": {"this_property": ["Our DFT code, r²SCAN single point (8 atoms, 54 k-points): 4 s on 4 vCPUs (AMD EPYC).", "Our DFT code, HSE06 single point with band energies (8 atoms, 54 k-points, bands at 2 k-points): 17 s on 16 vCPUs (AMD EPYC).", "Our DFT code, r²SCAN single point with band energies (8 atoms, 108 k-points, bands at 4 k-points): 5 s on 4 vCPUs (AMD EPYC).", "Our DFT code, r²SCAN DFPT Γ-point phonons, permittivity and Born charges with their ground state (8 atoms, 5×5×5 k-mesh, 5×5×5 k-mesh for the density and further k-points of its own for the field's response): 19 s on 16 vCPUs (AMD EPYC).", "pydefect, finite-size charge corrections, 8 runs: 2 to 3 s each on 4 vCPUs, summing to 21 s.", "Its runs, timed or not, include those on the perfect crystal, and the semilocal search for the defect's structures."]}}